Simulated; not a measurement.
{"formula": "YAg7Al5", "space_group": "Imm2", "property": "orbital make-up of the electronic states", "method": {"name": "r²SCAN, with Löwdin's projections of the states", "program": "our DFT code", "known_error": "In our tests on 61 crystals, our DFT code and VASP agreed within 0.05 eV on a centre and 1 point on a share nine times in ten, but another choice of orbitals often changes a share by 10 to 60% of itself, and typically moves a centre by 0.1 eV, or by 0.3 for an early metal's d and 0.7 for a metal's p."}, "notes": ["Our DFT code projects the states on free atoms' orbitals, made orthogonal by Löwdin's method, and our own script averages over energy, so counts and shares are approximate.", "A shell's centre is the mean energy of the middle 80% of its filled states, over all its element's atoms, and its marks are the means around their 10% and 90% points. Its count includes its share of the bonds, so a formally empty shell has one too.", "Energies are from the Fermi level, and states are counted down to −12 eV, or −17 for Y 4d and Al 3p. A shell may have gaps between its marks, so its centre is a mean and needn't be a level. Weight in a distant band can pull a mark far out, and the centre too.", "Densities of states are of both spins, and are converged to about 5%, except beside narrow peaks and in dips. Those at the Fermi level are averaged over about 0.1 eV, so beside a steep edge they take in its tail.", "The rest of the states lies in shells that aren't named, such as most elements' outer s, or in no orbital, as between the atoms. Most metals' empty p shells aren't projected on, so their neighbours' counts and shares take in part of that weight.", "The d shell of Y is wide enough to take in part of the neighbours' states, so its weight in the filled states and at the Fermi level can be too high."], "structure": {"cell": {"a": 5.354, "b": 9.263, "c": 9.129}, "sites": [["Y", "2a", 0, 0, 0], ["Ag", "2a", 0, 0, 0.3362], ["Ag", "2a", 0, 0, 0.6521], ["Ag", "2b", 0, 0.5, 0.2781], ["Ag", "4d", 0, 0.2939, 0.5061], ["Ag", "4d", 0, 0.3446, 0.9951], ["Al", "2b", 0, 0.5, 0.7237], ["Al", "8e", 0.2488, 0.2547, 0.252]], "relaxed_in": "r²SCAN", "starting_structure": "a calculated one from the Open Quantum Materials Database"}, "values": {"filled_shells": {"Y 4d": {"electrons_per_atom": 2.2, "centre_eV": -2.23, "lower_mark_eV": -6.5, "upper_mark_eV": -0.2}, "Ag 4d": {"electrons_per_atom": 9.8, "centre_eV": -5.53, "lower_mark_eV": -6.6, "upper_mark_eV": -4.3}, "Al 3p": {"electrons_per_atom": 2.6, "centre_eV": -3.78, "lower_mark_eV": -7.6, "upper_mark_eV": -0.8}}, "states_at_the_fermi_level_per_eV_per_atom": 0.31, "mean_states_per_eV_per_atom_in_ranges_from_the_fermi_level": {"−1.5 to 0 eV": 0.33, "−0.3 to 0 eV": 0.32, "0 to 0.3 eV": 0.25, "0 to 1.5 eV": 0.27}, "shares_at_the_fermi_level_percent": {"Al 3p": 35, "Y 4d": 25, "Ag 4d": 9, "the rest": 31}, "states_at_the_fermi_level_per_eV_per_atom_of_its_element": {"Y 4d": 1.02, "Ag 4d": 0.052, "Al 3p": 0.29}}, "ground_state": {"method": "r²SCAN", "program": "our DFT code", "energy_above_hull_meV_per_atom": 0, "magnetic_order": "none"}, "notes_on_the_results": {"notes": ["Within 1.5 eV of the Fermi level the density of states, per eV and atom and averaged over about 0.1 eV, is highest (0.39) at −1.20 eV. Within 1.5 eV of the Fermi level it is lowest (0.18) at +0.35 eV."]}, "run_times": {"this_property": ["Our DFT code, r²SCAN single point with density of states (13 atoms, 8×8×8 k-mesh, 14×14×14 k-mesh for the density of states): 96 s on 16 vCPUs (AMD EPYC)."]}}